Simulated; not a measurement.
{"formula": "MgTi2O5", "space_group": "Cmcm", "property": "relaxed structure and ground state", "method": {"name": "PBE", "program": "VASP 6.6.1", "in_general": "The crystal is relaxed with density functional theory in VASP, a plane-wave PAW code, using PBE, a GGA functional, with spin. DFT starts from a learned potential's guess (PET-MAD or PET-OMat) where that lies near the starting structure, and from the starting structure too where the guess goes far. A few collinear magnetic orders are tried wherever a moment survives, and the relaxation keeps the starting symmetry unless such an order lowers it. All this is at 0 K, for perfectly ordered crystals, without zero-point energy, spin–orbit coupling, a Hubbard U or long-range dispersion forces. VASP gives the energies, forces and stresses, and our own optimiser moves the atoms and the cell, with the stress corrected for the finite cutoff.", "caveats": ["Real samples have Mg and Ti partly exchanged. This is the fully ordered structure."]}, "structure": {"cell": {"a": 3.751, "b": 9.809, "c": 10.123}, "sites": [["Mg", "4c", 0, 0.196, 0.25], ["Ti", "8f", 0, 0.1323, 0.5674], ["O", "4c", 0, 0.7843, 0.25], ["O", "8f", 0, 0.0461, 0.1127], ["O", "8f", 0, 0.314, 0.0622]], "relaxed_in": "PBE", "starting_structure": "a calculated one from the Materials Project", "before_relaxation": {"space_group": "Cmcm", "cell": {"a": 3.741, "b": 9.735, "c": 10.001}, "sites": [["Mg", "4c", 0, 0.1964, 0.25], ["Ti", "8f", 0, 0.1333, 0.5667], ["O", "4c", 0, 0.7832, 0.25], ["O", "8f", 0, 0.0469, 0.1132], ["O", "8f", 0, 0.3134, 0.0621]]}}, "values": {"volume_Å3_per_atom": 11.64, "density_g_per_cm3": 3.57, "formation_energy_eV_per_atom": -3.001, "band_gap_eV": 2.82, "least_direct_gap_eV": 2.86, "magnetic_order": "none"}, "notes_on_the_results": {"notes": ["Relaxed MgTi₂O₅: space group Cmcm, 16 atoms in the primitive cell, 11.64 Å³ per atom, 3.57 g/cm³", "Neighbours: Mg has 6 O (2 at 2.02, 2 at 2.07 and 2 at 2.23 Å). Ti has 6 O at 1.81 to 2.21 Å [TiO₆ octahedron, uneven bonds, angles 76 to 106°]. O1 has 2 Ti at 2.02 Å and 2 Mg at 2.07 Å. O2 has 2 Ti at 1.81 and 2.01 Å and 1 Mg at 2.02 Å. O3 has 3 Ti (2 at 1.95 and 1 at 2.21 Å, the nearest two 148° apart) and 1 Mg at 2.23 Å. The shortest Ti–Ti distance is 2.93 Å, Mg–Ti 3.13 Å and Mg–Mg 3.75 Å.", "Formation energy: −3.001 eV per atom, from hcp Mg (space group P6_3/mmc), hcp Ti (space group P6_3/mmc) and O₂ molecules.", "Magnetism: no moments survive from a start with parallel spins.", "Band gap (PBE): 2.82 eV, indirect, from Γ to the zone-boundary point k = (0, 1, 0). The least direct gap is 2.86 eV, at Γ. Here k is in the reciprocal axes of the conventional cell."]}, "run_times": {"this_calculation": ["VASP, PBE single point, 2 runs (16 atoms): 48 s (24 k-points, spin-polarised, light settings) and 76 s (108 k-points) on 32 vCPUs.", "The learned potential PET-OMat, finite-difference Hessian to precondition DFT's relaxation (16 atoms): 10 s on 4 vCPUs (AMD EPYC).", "VASP, PBE relaxation (16 atoms, 24 k-points, 3 steps): 80 s on 32 vCPUs (AMD EPYC).", "VASP, PBE single point with band energies (16 atoms, 48 k-points, bands at 99 k-points): 2.9 min on 32 vCPUs (AMD EPYC).", "Together these used 3.3 vCPU-hours."]}}